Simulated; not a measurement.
{"formula": "Ga2(SO4)(TeO3)(OH)2", "space_group": "P2_1/m", "property": "electric field gradients and quadrupole couplings", "method": {"name": "r²SCAN+rVV10", "program": "dft", "known_error": "In our tests on 74 crystals, 83 quadrupole couplings of various elements lay typically 10% from the measured ones, and within 25% four times in five, though small ones can be far off."}, "notes": ["The gradients are for atoms at rest. Vzz is the tensor's principal value of largest size. A coupling is the size of eQVzz/h, for the isotope's tabulated quadrupole moment Q (Stone, IAEA, INDC(NDS)-0833, 2021). A site's number counts its element's sites in the structure's order.", "Spin–orbit coupling is left out, which can move the gradients at and beside Te. In our tests it moved some heavy elements' by next to nothing, and Bi's in Bi₂Se₃ by over half.", "Our tests had no ²H. Where water or a CH₃, NH₃ or NH₄ group turns, a measured coupling is an average, and can be far smaller.", "The remaining notes are on the crystal's structure and ground state.", "The gap in r²SCAN+rVV10 is typically 20 to 30% too narrow, by our tests."], "caution": "Some of these results are doubtful; see the notes after them.", "structure": {"cell": {"a": 5.004, "b": 9.725, "c": 6.938, "beta": 93.86}, "sites": [["Ga", "4f", 0.2422, 0.0771, 0.4438], ["H", "4f", 0.167, -0.0378, 0.7772], ["Te", "2e", 0.8122, 0.25, 0.6955], ["S", "2e", 0.4624, 0.25, 0.0992], ["O", "2e", 0.0722, 0.25, 0.495], ["O", "2e", 0.3887, 0.25, 0.8906], ["O", "2e", 0.7522, 0.25, 0.1382], ["O", "4f", 0.0679, 0.0178, 0.6808], ["O", "4f", 0.3422, 0.1244, 0.1849], ["O", "4f", 0.4031, 0.6103, 0.433]], "relaxed_in": "r²SCAN+rVV10", "starting_structure": "a measured one from the Crystallography Open Database"}, "values": {"sites": {"Ga": {"Vzz_1e21_V_per_m2": 1.45, "asymmetry": 0.48, "Vzz_axis": "towards a neighbouring O", "isotope": "69Ga", "quadrupole_coupling_size_MHz": 5.98, "highest_NQR_line_MHz": 3.1}, "H": {"Vzz_1e21_V_per_m2": 4.05, "asymmetry": 0.03, "isotope": "2H", "quadrupole_coupling_size_MHz": 0.28, "highest_NQR_line_MHz": 0.212}, "Te": {"Vzz_1e21_V_per_m2": -47.1, "asymmetry": 0.05}, "S": {"Vzz_1e21_V_per_m2": 3.17, "asymmetry": 0.67, "isotope": "33S", "quadrupole_coupling_size_MHz": 5.32, "highest_NQR_line_MHz": 2.85}, "O1": {"Vzz_1e21_V_per_m2": -11.2, "asymmetry": 0.81, "isotope": "17O", "quadrupole_coupling_size_MHz": 6.94, "highest_NQR_line_MHz": 1.89}, "O2": {"Vzz_1e21_V_per_m2": 12.8, "asymmetry": 0.18, "isotope": "17O", "quadrupole_coupling_size_MHz": 7.94, "highest_NQR_line_MHz": 2.37}, "O3": {"Vzz_1e21_V_per_m2": 12.3, "asymmetry": 0.13, "isotope": "17O", "quadrupole_coupling_size_MHz": 7.62, "highest_NQR_line_MHz": 2.28}, "O4": {"Vzz_1e21_V_per_m2": 10.5, "asymmetry": 0.34, "isotope": "17O", "quadrupole_coupling_size_MHz": 6.49, "highest_NQR_line_MHz": 1.91}, "O5": {"Vzz_1e21_V_per_m2": 14.5, "asymmetry": 0.34, "isotope": "17O", "quadrupole_coupling_size_MHz": 8.98, "highest_NQR_line_MHz": 2.64}, "O6": {"Vzz_1e21_V_per_m2": 11.5, "asymmetry": 0.78, "isotope": "17O", "quadrupole_coupling_size_MHz": 7.1, "highest_NQR_line_MHz": 1.95}}}, "ground_state": {"method": "r²SCAN+rVV10", "program": "dft", "energy_above_hull_meV_per_atom": 0, "magnetic_order": "none"}, "notes_on_the_results": {"notes": ["By Löwdin's projections, Ga's p orbital along the axis of Vzz holds 0.42 electrons, and the two across it 0.43 each on average. These counts move charge from anions to cations, so they compare only between sites with like neighbours, and to about 0.03 electron. In our tests an imbalance of under 0.2 electron followed the gradient poorly.", "Where the asymmetry is near 1, Vzz's sign and axis say little."]}, "run_times": {"this_property": ["r²SCAN+rVV10 single point with electric field gradients (30 atoms, 120 k-points): 15 s on 16 vCPUs (AMD EPYC).", "r²SCAN+rVV10 single point (30 atoms, 120 k-points): 30 s on 16 vCPUs (AMD EPYC).", "Together these used 12 vCPU-minutes."]}}